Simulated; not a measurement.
{"formula": "ZrZn2", "space_group": "Fd-3m", "property": "relaxed structure and ground state", "method": {"name": "RPBE", "program": "dft", "in_general": "The crystal is relaxed with density functional theory in a plane-wave PAW code, using RPBE, a GGA functional, with spin. DFT starts from a learned potential's guess (PET-MAD or PET-OMat) where that lies near the starting structure, and from the starting structure too where the guess goes far. A few collinear magnetic orders are tried wherever a moment survives, and the relaxation keeps the starting symmetry unless such an order lowers it. All this is at 0 K, for perfectly ordered crystals, without zero-point energy, spin–orbit coupling, a Hubbard U or long-range dispersion forces."}, "structure": {"origin_choice": 2, "cell": {"a": 7.474}, "sites": [["Zr", "8a", 0.125, 0.125, 0.125], ["Zn", "16d", 0.5, 0.5, 0.5]], "relaxed_in": "RPBE", "starting_structure": "a measured one from the Crystallography Open Database", "before_relaxation": {"space_group": "Fd-3m", "origin_choice": 2, "cell": {"a": 7.397}, "sites": [["Zr", "8a", 0.125, 0.125, 0.125], ["Zn", "16d", 0.5, 0.5, 0.5]]}}, "values": {"volume_Å3_per_atom": 17.4, "density_g_per_cm3": 7.06, "formation_energy_eV_per_atom": -0.289, "band_gap_eV": 0.0, "magnetic_order": "ferromagnetic", "net_spin_moment_μB_per_formula_unit": 0.95, "largest_atomic_spin_moment_μB": 0.6}, "measured": ["Measured at an unlisted temperature: a = 7.397 Å (Schreurs et al., Materials Research Bulletin 24, 1141, 1989; COD 1540924). The relaxed volume is 3.2% larger."], "notes_on_the_results": {"notes": ["Relaxed ZrZn₂: space group Fd-3m, 6 atoms in the primitive cell, 17.40 Å³ per atom, 7.06 g/cm³", "Neighbours: Zr has 12 Zn at 3.10 Å and 4 Zr at 3.24 Å. Zn has 6 Zn at 2.64 Å and 6 Zr at 3.10 Å [icosahedron].", "Formation energy: −0.289 eV per atom, from hcp Zr (space group P6_3/mmc) and hcp Zn (space group P6_3/mmc).", "Magnetism: ferromagnetic, with a net moment of 0.95 μB per formula unit (μ₀M = 0.212 T). The moments within atomic spheres, whose radii are about 0.4 of each atom's shortest bond and so grow with it, are Zr 0.60 μB.", "This is the lowest state found from seven collinear starts. On the structure relaxed from parallel spins, rougher runs with fewer k-points give the states these energies in meV per Zr, by the share of Zr–Zr pairs that are opposed: parallel, 0; 1/4 at 3.24 Å and 7/12 at 6.20 Å (0.5 μB on Zr), +30; 1/4 at 3.24 Å and 3/4 at 6.20 Å (0.5 μB on Zr), +36; half at 3.24 Å and half at 6.20 Å (0.3 μB on Zr), +48. With each relaxed and with the full k-points, the best other state of short period lies 31 meV per Zr higher. An order that turns over less often, as with two layers up and two down, or unevenly, as with one spin in four, lies closer to parallel spins, at +30 meV per Zr in the rougher runs, but isn't counted as the best other state. The list leaves out further states, from +54 up.", "Band gap (RPBE): none, so it is a metal. The density of states at the Fermi level, averaged over about 0.1 eV, is 0.58 per eV per atom. Its spin polarisation is 24%, in favour of the minority spin."]}, "run_times": {"this_calculation": ["RPBE single point, 9 runs: from 3 s (6 atoms, 7×7×7 k-mesh, light settings) to 12 s (12 atoms, 216 k-points, spin-polarised, light settings) on 4 vCPUs (AMD EPYC), summing to 56 s.", "RPBE single point, 2 runs (spin-polarised): 9 s (24 atoms, 108 k-points, light settings) and 16 s (12 atoms, 500 k-points) on 16 vCPUs.", "RPBE relaxation (6 atoms, 7×7×7 k-mesh, spin-polarised, 5 steps): 8 s on 4 vCPUs (AMD EPYC).", "RPBE relaxation (12 atoms, 196 k-points, spin-polarised, 5 steps): 6 s on 16 vCPUs (AMD EPYC).", "RPBE single point (6 atoms, 7×7×7 k-mesh, spin-polarised, light settings): 8 s on 4 vCPUs (AMD EPYC).", "RPBE single point with band energies (6 atoms, 1,024 k-points, bands at 83 k-points, spin-polarised): 9 s on 4 vCPUs (AMD EPYC).", "Together these used 14 vCPU-minutes."]}}